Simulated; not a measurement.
{"formula": "Cs2PtO2", "space_group": "I4/mmm", "property": "band gap", "method": {"name": "HSE06, without phonons or spin–orbit coupling", "program": "dft", "known_error": "In our one test on a magnet of a 4d or 5d metal HSE06's gap was about 2 eV wider than the measured one, and in 44 magnetic insulators of 3d metals it missed by 0.7 eV on average."}, "notes": ["Whether the gap is direct is judged in the zone of the magnetic cell, which is twice as large as the crystal's primitive cell and folds its bands.", "Excitations within a partly filled d shell can absorb light far below this gap.", "Spin–orbit coupling, which is left out, may change this gap.", "The remaining notes are on the crystal's structure and ground state.", "The magnetic orders were compared without spin–orbit coupling, which is strong on Pt, and can change which is lowest.", "r²SCAN+rVV10 can choose the wrong magnetic order, or give one to a crystal that really has none."], "values": {"band_gap_eV": 2.94, "gap_type": "direct", "least_direct_gap_eV": 2.94, "band_gap_with_spin_orbit_eV": null, "sizes_of_the_largest_moments_within_atomic_spheres_μB": {"Pt": 0.74, "O": 0.44}}, "structure": {"cell": {"a": 4.414, "c": 13.782}, "sites": [["Cs", "4e", 0, 0, 0.3524], ["Pt", "2a", 0, 0, 0], ["O", "4e", 0, 0, 0.1336]], "relaxed_in": "r²SCAN+rVV10", "starting_structure": "a calculated one, made by putting other elements into a structure from the Materials Project or the Crystallography Open Database and relaxing it with the learned potential PET-OMat"}, "ground_state": {"method": "r²SCAN+rVV10", "program": "dft", "energy_above_hull_meV_per_atom": 0, "band_gap_eV": 1.6, "band_gap_with_spin_orbit_eV": 1.2, "magnetic_order": "antiferromagnetic"}, "notes_on_the_results": {"notes": ["HSE06 with spin–orbit coupling isn't set up here for magnets. The change that the coupling makes in r²SCAN+rVV10 would leave a gap of 2.54 eV, but what it does to this partly filled shell there needn't hold in HSE06."]}, "run_times": {"this_property": ["HSE06 single point with band energies (10 atoms, 30 k-points, bands at 5 k-points, spin-polarised): 62 s on 16 vCPUs (Intel Xeon)."]}}